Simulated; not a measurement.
{"formula": "BaF2", "space_group": "Fm-3m", "property": "Bader charges", "method": {"name": "r²SCAN, with Bader's analysis of the density", "program": "our DFT code", "known_error": "In our tests on over 100 crystals, our DFT code's and VASP's mean charges of an element differed by 0.01 e in the median, and by about 0.3 e at most, in perchlorates, where our DFT code's match a calculation with all the electrons."}, "notes": ["A Bader charge is not an oxidation state: in a salt it's usually smaller, and in an alloy it also counts how the atoms share the space.", "Our own script averages the atoms' charges, and gives any maximum of the density on a bond between two like atoms of a non-metal or metalloid to those atoms.", "The remaining notes are on the crystal's structure and ground state.", "The gap of a halide in r²SCAN is typically 25 to 35% too narrow, by our tests."], "structure": {"cell": {"a": 6.195}, "sites": [["Ba", "4a", 0, 0, 0], ["F", "8c", 0.25, 0.25, 0.25]], "relaxed_in": "r²SCAN", "starting_structure": "a measured one from the Crystallography Open Database"}, "values": {"mean_charges_e": {"Ba": 1.72, "F": -0.86}, "mean_basin_volumes_Å3": {"Ba": 24.2, "F": 16.6}}, "ground_state": {"method": "r²SCAN", "program": "our DFT code", "energy_above_hull_meV_per_atom": 0, "magnetic_order": "none"}, "notes_on_the_results": {"notes": ["The basins leave out 3% of the cell, where the density is under 0.001 electrons per bohr³."]}, "run_times": {"this_property": ["Our DFT code, r²SCAN single point with Bader charges (3 atoms, 9×9×9 k-mesh): 2 s on 4 vCPUs (AMD EPYC)."]}}